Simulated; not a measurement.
{"title": "Mg in place of Al, by its depth in AlSb(110)", "sort": "surface segregation", "process": "epitaxy on AlSb from the vapour, or its doping, pretreatment or contamination", "equation": "Mg (deep) + Al (shallow) → Mg (shallow) + Al (deep)", "surface": "AlSb(110): unreconstructed, and the face of cleavage rather than the usual one of growth. It is clean.", "series": [{"series": "surface segregation, as the crystal changes (dopant: Mg; its sublattice: cation sites; face: (110); cover: none)", "what_changes": "the crystal", "here": "AlSb"}, {"series": "surface segregation, as the dopant changes (its sublattice: cation sites; crystal: AlSb; face: (110); cover: none)", "what_changes": "the dopant", "here": "Mg"}], "method": {"slab": "The slab has 9 atomic layers, and was built at the bulk's r²SCAN+rVV10 lattice constants. Its lowest layer is held, as is the underside's ending of H. The top's reconstruction and cover were chosen, and weren't tested against others. The dopant was relaxed from the lattice's sites. No other form, such as an interstitial, was searched for. For this record DFT relaxed all but the 24 held atoms of the slab's 120 (Al₅₃MgSb₅₄H₁₂), in a periodic cell of 13.06 by 12.32 Å at 90° (1.61 nm²) that is 32.5 Å high.", "dft": "Plane-wave PAW DFT in our DFT code, with a cutoff of 510 eV (around which the plane waves fade out), a 2×2 mesh of k-points shifted from Γ by 0.5 and 0.5 of a step, Gaussian smearing of 0.02 eV and a dipole correction. Structures were converged on r²SCAN+rVV10's own forces, to 0.03 eV/Å unless a doubt says otherwise, by our optimiser, in which a learned potential only chooses the next point. Each energy is then a single point with a search for lower electronic states, magnetic ones included. The values in HSE06-D3(BJ), rev-vdW-DF2 and RPBE are such single points on r²SCAN+rVV10's structures, and not those methods' own minima or saddles. RPBE has no dispersion term, so can put a state that dispersion binds, as it does a large adsorbed molecule, far too high.", "search": "Each slab was relaxed by DFT from the built lattice, with no search for rebuilt forms, so a lower form may exist."}, "known_errors": ["This sort of step missed our check against measurements. Against 6 measured segregation enthalpies on Si(001) and Ge(001), r²SCAN+rVV10 was off by 0.29 eV on average (53% of their mean size), and too low in 4. On the same structures the error was 0.30 eV (53%) in HSE06-D3(BJ), 0.26 eV (47%) in rev-vdW-DF2, 0.28 eV (51%) in RPBE. Of 9 differences over 0.3 eV between those cases, r²SCAN+rVV10 had the right sign in 8, and was off by 0.39 eV (72%) on average. The references are all one laboratory's, from growth that may not have reached equilibrium, and no compound was checked.", "On our structures, mostly of non-metals, VASP's single points repeated 133 of r²SCAN+rVV10's barriers to 0.008 eV on average (1% of their mean size), and 159 reaction energies to 0.012 eV (1%). A finer k-mesh moved such values by under 0.01 eV on average (under 1%), and by 0.17 eV at most.", "Segregation energies can depend more on the k-mesh than that average, where the dopant gives a carrier. A dopant can also give its carrier to the surface's own states, and its energy then needn't have levelled off by the deep reference's layer.", "Energies are electronic ones, extrapolated to no smearing, with no zero-point, thermal or entropy terms and no spin–orbit coupling. They hold for this slab and coverage, and the slab's size wasn't varied for this case."], "values": [{"quantity": "segregation energy to the top atomic layer", "definition": "The neutral slab's energy with the Mg atom there, less that with it in the sixth atomic layer, so it's negative where the shallower site is favoured. There is one Mg atom to 161 Å² of the face, so neither state is the dilute bulk's.", "eV": {"r²SCAN+rVV10": -0.46, "HSE06-D3(BJ)": -0.66, "rev-vdW-DF2": -0.28, "RPBE": -0.27}, "agreement": "The slab's 3 methods with dispersion agree on the sign, and span 0.38 eV, or 83% of r²SCAN+rVV10's value. RPBE, without dispersion, has the same sign as r²SCAN+rVV10."}, {"quantity": "segregation energy to the second atomic layer", "definition": "As for the value before, at this site.", "eV": {"r²SCAN+rVV10": -0.14, "HSE06-D3(BJ)": -0.13, "rev-vdW-DF2": -0.13, "RPBE": -0.15}, "agreement": "The slab's 3 methods with dispersion agree on the sign, and span 0.01 eV, or 7% of r²SCAN+rVV10's value. RPBE, without dispersion, has the same sign as r²SCAN+rVV10."}, {"quantity": "segregation energy to the third atomic layer", "definition": "As for the value before, at this site.", "eV": {"r²SCAN+rVV10": -0.03, "HSE06-D3(BJ)": -0.05, "rev-vdW-DF2": -0.01, "RPBE": 0.01}, "agreement": "The slab's 3 methods with dispersion agree on the sign, and span 0.04 eV."}, {"quantity": "segregation energy to the fourth atomic layer", "definition": "As for the value before, at this site.", "eV": {"r²SCAN+rVV10": -0.01, "HSE06-D3(BJ)": -0.02, "rev-vdW-DF2": -0.01, "RPBE": -0.01}, "agreement": "The slab's 3 methods with dispersion agree on the sign, and span 0.01 eV."}], "notes": ["HSE06-D3(BJ)'s values are less sure, since the program warned of the state “Mg in the second atomic layer”, the state “Mg in the third atomic layer”, the state “Mg in the fourth atomic layer” and the state “Mg in the sixth atomic layer” (gap may close)."], "states": {"about": "All of these are r²SCAN+rVV10's, unless a key names another method. An atom's number is its place in the cell, and a bonded neighbour is any atom within about 1.3 times the sum of the covalent radii, which at a saddle can be a mere contact. Atoms' moments are Hirshfeld's. A slab's gap and edges are those of the whole thin slab at its k-points, surface states and underside included, so they aren't the material's own. Those points omit Γ, so they can overstate even the slab's gap, and serve only to compare states. The dipole is the whole cell's, and is positive where its positive end is on top.", "each": [{"state": "Mg in the top atomic layer", "formula": "Al₅₃MgSb₅₄H₁₂", "forms_relaxed_by_dft": 1, "bonded_neighbours_Å": {"Mg8": "Sb4 2.71, Sb20 2.76, Sb5 2.82"}, "bader_charges_e": {"Mg8": 1.49}, "moments_muB": {"cell": 1.0, "Sb5": 0.6}, "gap_eV": {"r²SCAN+rVV10": 0.49, "HSE06-D3(BJ)": 0.79}, "band_edges_from_the_vacuum_eV": {"r²SCAN+rVV10": {"highest_filled": -5.13, "lowest_empty": -4.65}, "HSE06-D3(BJ)": {"highest_filled": -5.26, "lowest_empty": -4.48}}, "dipole_e_Å": 0.2, "positions_Å": "Sb4 1.93 4.09 25.26; Sb5 6.54 4.62 24.78; Mg8 3.96 5.74 24.56; Sb20 4.38 7.65 22.62"}, {"state": "Mg in the second atomic layer", "formula": "Al₅₃MgSb₅₄H₁₂", "forms_relaxed_by_dft": 1, "bonded_neighbours_Å": {"Mg16": "Sb14 2.80, Sb13 2.80, Sb4 2.82, Sb28 2.85"}, "bader_charges_e": {"Mg16": 1.54}, "moments_muB": {"cell": 0.74}, "gap_eV": {"r²SCAN+rVV10": 0.03, "HSE06-D3(BJ)": 0.09}, "dipole_e_Å": -0.1, "positions_Å": "Sb4 2.18 4.66 25.43; Sb13 -0.01 1.49 22.65; Sb14 4.36 1.49 22.65; Mg16 2.18 3.19 23.02; Sb28 2.18 4.55 20.51"}, {"state": "Mg in the third atomic layer", "formula": "Al₅₃MgSb₅₄H₁₂", "forms_relaxed_by_dft": 1, "bonded_neighbours_Å": {"Mg32": "Sb44 2.76, Sb29 2.77, Sb28 2.77, Sb20 2.78"}, "bader_charges_e": {"Mg32": 1.54}, "moments_muB": {"cell": 0.68}, "gap_eV": {"r²SCAN+rVV10": 0.02, "HSE06-D3(BJ)": 0.08}, "dipole_e_Å": 0.01, "positions_Å": "Sb20 4.36 7.75 22.76; Sb28 2.12 4.48 20.50; Sb29 6.59 4.48 20.50; Mg32 4.36 6.12 20.51; Sb44 4.36 7.67 18.23"}, {"state": "Mg in the fourth atomic layer", "formula": "Al₅₃MgSb₅₄H₁₂", "forms_relaxed_by_dft": 1, "bonded_neighbours_Å": {"Mg40": "Sb28 2.75, Sb38 2.76, Sb37 2.76, Sb52 2.77"}, "bader_charges_e": {"Mg40": 1.54}, "moments_muB": {"cell": 0.47}, "gap_eV": {"r²SCAN+rVV10": 0.01, "HSE06-D3(BJ)": 0.07}, "dipole_e_Å": 0.08, "positions_Å": "Sb28 2.18 4.59 20.60; Sb37 -0.06 1.41 18.28; Sb38 4.41 1.41 18.28; Mg40 2.18 3.03 18.34; Sb52 2.18 4.58 16.04"}, {"state": "Mg in the sixth atomic layer", "formula": "Al₅₃MgSb₅₄H₁₂", "forms_relaxed_by_dft": 1, "bonded_neighbours_Å": {"Mg64": "Sb52 2.75, Sb62 2.76, Sb76 2.76, Sb61 2.76"}, "bader_charges_e": {"Mg64": 1.54}, "moments_muB": {"cell": 0.52}, "gap_eV": {"r²SCAN+rVV10": 0.02, "HSE06-D3(BJ)": 0.07}, "dipole_e_Å": 0.23, "positions_Å": "Sb52 2.18 4.59 16.20; Sb61 -0.06 1.40 13.95; Sb62 4.41 1.40 13.95; Mg64 2.18 3.02 13.94; Sb76 2.18 4.57 11.66"}]}, "run_times": ["r²SCAN+rVV10 relaxation in our DFT code, with the learned potential PET-MAD choosing the steps, 5 runs (120 atoms): 274 to 707 s each on 32 vCPUs (AMD EPYC, Intel Xeon).", "r²SCAN+rVV10 single point in our DFT code, with a search for lower electronic states, 5 runs (120 atoms): 133 to 411 s each on 32 vCPUs (AMD EPYC).", "rev-vdW-DF2 single point in our DFT code, with a search for lower electronic states, 5 runs (120 atoms): 97 to 358 s each on 32 vCPUs (AMD EPYC, Intel Xeon).", "RPBE single point in our DFT code, with a search for lower electronic states, 5 runs (120 atoms): 85 to 268 s each on 32 vCPUs (AMD EPYC, Intel Xeon).", "HSE06-D3(BJ) single point in our DFT code, with a search for lower electronic states, 5 runs (120 atoms): 31 to 35 s each on one H100."]}